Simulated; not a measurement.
{"fragment": "Mo(HF)(NH)F2", "formula": "MoH2NF3", "face": "β-Mo₂N(001)", "about": "Part of a network of reactions for the thermal atomic layer deposition of Mo2N on itself. The slab was cut from the crystal at rev-vdW-DF2's lattice (a = 4.244, c = 7.987 Å), and is 10.3 Å thick, with its lowest 67% of atoms held and Mo and N outermost. In rev-vdW-DF2 it had the lowest surface energy of 12 endings with the film's own formula, of 8 low-index faces that aren't polar, each in its smallest cell. In rev-vdW-DF2's tests of this slab with Cl, CO and an adatom, a finer k-mesh than the energies' moved an energy of adsorption by up to 0.03 eV (1.3%), a wider cell (where the site was the same) by 0.01 eV (0.4%), and more held layers by 0.01 eV (0.6%), where the percentages are of those energies' mean size. In rev-vdW-DF2 3.5% of the bulk crystal's phonon modes are imaginary, down to 125i cm⁻¹, so it may distort, though this slab didn't. By that functional's static energies this ending would take up more N wherever the film is stable, so a lone fragment here binds to a face that would probably be partly covered. Vibrations are taken on a rigid slab, so by the reduced mass the stretch of a bond to one of its N, other than H's, can be a quarter or more too low. The film is taken to be this form of the crystal, though it may grow in another, or be amorphous.", "method": "Plane-wave PAW DFT. rev-vdW-DF2 made the structures and vibrations, from starts that learned potentials proposed, and r²SCAN+rVV10, optB88-vdW and RPBE are single points on those structures. optB88-vdW is close kin to rev-vdW-DF2, so their agreement shows little, and RPBE has no dispersion, so it binds large fragments too weakly. A star marks what is adsorbed. Each fragment is alone in its cell on a clean face, where a film that grows is crowded and rough. Energies are electronic, with no zero-point energy unless they say so. The slab is Mo72N36, with its lowest 72 atoms held, in a cell of 1.08 nm² by 27.5 Å, with a dipole correction. Its k-mesh is 2×2 shifted for structures and 3×3 shifted for energies, which are extrapolated from a Gaussian smearing of 0.2 eV. Each energy had a search for lower electronic states. rev-vdW-DF2's also tested for a magnet, and the other methods have spin only where it found one. Free molecules and solids were relaxed in rev-vdW-DF2 too, in cells and meshes of their own, and each method has one cutoff for them and the slab. Atoms count as bonded within 1.22 times the sum of their covalent radii plus 0.1 Å, and hollows of different stacking aren't told apart. Wavenumbers are with the slab held still, so by the reduced mass the stretch of a bond to one of its atoms is too low, by up to about half where that atom is much the lighter.", "search": "The learned potential PET-MAD relaxed 112 starts, which were made by docking it at random sites. It then tried 96 changes to the lowest. Another learned potential relaxed 144 more starts. DFT relaxed 5 of the proposed structures.", "known_errors": ["Against 9 binding energies of H, O and small molecules on Ru, Rh and Ir, derived from measurements, the mean absolute error was 0.33 eV (29% of the mean size) in rev-vdW-DF2, 0.49 (43%) in r²SCAN+rVV10, 0.33 (29%) in optB88-vdW and 0.29 (25%) in RPBE. In rev-vdW-DF2, all of them were too strong. RPBE's error is mostly that of NH₃ and two alkanes, which it binds too weakly or not at all. In rev-vdW-DF2, 7 differences between them of over 0.2 eV (0.61 on average) were 25% off, and 100% had the right sign. So rev-vdW-DF2 missed our pass mark (0.2 eV and 25%, with differences under 50% off and 85% right in sign). Trends between faces are barely tested. No measured case had a halogen, a precursor or a large ligand, or was on Mo or a compound.", "In all 26 whole reactions that were checked against tabulated enthalpies (of metal halides, carbonyls and RuO₄), all four methods put the way from the gaseous precursor to the film too far uphill, by a mean 1.6 to 1.9 eV a molecule (47% to 57% of the mean size). Their spread doesn't show this error, and how it's shared among the steps is unknown.", "A random 75 early fragments were searched again, about three times as hard and from another seed. In rev-vdW-DF2 that found a state over 0.1 eV lower (3% of a mean formation energy) in 6 of them, by at most 0.8 eV. The larger ones among them had had about 50 to 65 starts on PET-MAD, where later ones have 112."], "first_starts_that_became_something_else_on_PET-MAD": {"Mo(NH)F2* + HF*": 31, "Mo(NH)F3* + H*": 12, "MoH(NH)F3*": 7, "Mo(NH2)F3*": 4, "others": 6}, "formation_energy_eV": {"reaction": "Mo(solid) + 3 HF(g) + NH3(g) → Mo(HF)(NH)F2* + 2 H2(g)", "rev-vdW-DF2": -2.89, "r²SCAN+rVV10": -3.35, "optB88-vdW": -3.2, "RPBE": -1.5, "range": "1.85 eV, 68% of their mean size (0.46 eV without RPBE)", "signs": "agree"}, "in_rev-vdW-DF2": {"bonded": "Mo to 4 Mo and 1 N; F to 1 Mo; N to 2 Mo", "bonds_to_the_slab_Å": {"Mo1–N(s)": [2.02], "Mo1–Mo(s)": [2.54, 2.67, 3.04, 3.07], "F5–Mo(s)": [2.11], "N6–Mo(s)": [2.16, 2.18]}, "own_bonds_Å": {"Mo1–F2": 2.26, "F2–H3": 1.05, "Mo1–F4": 2.11, "Mo1–F5": 2.08, "Mo1–N6": 2.0, "N6–H7": 1.03}, "bader_charge_e": -0.89, "bader_charges_e": {"Mo1": 1.4, "F2": -0.72, "H3": 0.7, "F4": -0.71, "F5": -0.68, "N6": -1.25, "H7": 0.37}, "work_function_eV": {"clean": 4.15, "with_it": 4.61}, "d_band_centre_of_the_bonded_atoms_when_clean_eV": -0.3, "largest_move_of_a_slab_atom_Å": 0.43, "wavenumbers_cm-1": "46 85 91 140 144 180 196 206 303 308 348 428 486 526 605 788 831 959 1148 2143 3367", "poses_and_their_eV_above_it_on_the_structures_mesh": [["Mo to 4 Mo and 1 N; F to 1 Mo; N to 2 Mo", 0.0], ["Mo to 4 Mo and 1 N; F to 1 Mo (×2); N to 2 Mo", 0.0], ["Mo to 4 Mo; F to 1 Mo (×2); N to 1 Mo", 0.06]], "structure_Å": "Mo1 0.00 0.00 1.55; F2 0.33 -0.12 3.78; H3 -0.48 0.53 3.69; F4 -1.25 1.15 2.80; F5 -1.42 -1.46 1.96; N6 1.99 -0.01 1.35; H7 2.62 -0.08 2.17; Mo(s) -1.11 1.55 -0.32; Mo(s) 1.95 -1.38 -0.32; N(s) 0.41 0.07 -0.42; Mo(s) -1.15 -1.52 -0.13; Mo(s) 2.00 1.53 -0.20"}, "doubts": ["Some of these results are doubtful; see the notes after them."], "notes_on_the_results": {"doubts": ["In DFT 2 of its 5 starts didn't stay whole, and the lowest of those became MoH(NH)F3*, so this minimum may be a high and short-lived one, whose energy is no guide to how strongly the face binds it."]}, "run_times": ["a search for a fragment's poses with the learned potential PET-MAD (115 atoms): 924 s on 16 vCPUs (AMD EPYC).", "relaxations with a learned potential, and not DFT (115 atoms): 26 s on one shared H100.", "rev-vdW-DF2 relaxation of a slab, 6 runs (108 to 115 atoms): 56 to 459 s each on 16 vCPUs (AMD EPYC, Intel Xeon).", "rev-vdW-DF2 single point on a slab, with a search for lower electronic states, 4 runs (108 to 115 atoms): 31 to 1,487 s each on 16 vCPUs (AMD EPYC, Intel Xeon).", "r²SCAN+rVV10 single point on a slab, with a search for lower electronic states, 2 runs (108 to 115 atoms): 227 to 232 s each on 16 vCPUs (AMD EPYC).", "optB88-vdW single point on a slab, with a search for lower electronic states, 2 runs (108 to 115 atoms): 95 to 151 s each on 16 vCPUs (Intel Xeon).", "RPBE single point on a slab, with a search for lower electronic states, 2 runs (108 to 115 atoms): 117 to 122 s each on 16 vCPUs (AMD EPYC, Intel Xeon).", "rev-vdW-DF2 force constants of an adsorbate by finite differences in the DFT code, 2 runs (115 atoms): 1,143 to 1,628 s each on 16 vCPUs (Intel Xeon)."]}